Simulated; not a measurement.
{"formula": "CoPS", "space_group": "P2_13", "property": "band gap", "method": {"name": "HSE06, without phonons or spin–orbit coupling, but for the values that name the coupling", "program": "dft", "known_error": "In our tests on eight compounds of Cr, Fe, Co or Ni without moments, HSE06's gap was always wider than the measured one, by 0.5 to 2.3 eV, about as much as it lay above plain r²SCAN's."}, "notes": ["If this gap lies between the filled and the empty d levels of Co, HSE06 may overstate it, since in pyrite it sets such levels over 1 eV farther apart than GW does (Zhang and Jiang, 2021, Front. Chem. 9, 747972).", "HSE06's band edges were sought on its k-mesh, at points where the ground state's bands lie at or near their edges, and where its own levels pointed to a narrower gap. So a place that symmetry doesn't fix is usually taken from those bands, and is only rough.", "Coordinates of k are in the reciprocal axes of the conventional cell."], "values": {"band_gap_eV": 2.08, "gap_type": "indirect", "valence_top_at": "near k = (0.38, 0.37, 0)", "conduction_bottom_at": "near k = (0.2, 0, 0)", "least_direct_gap_eV": 2.46, "least_direct_gap_at": "near k = (0.38, 0.31, 0)", "band_gap_with_spin_orbit_eV": 2.07}, "measured": ["Measured on CoPS (pyrite-type derivative, tetragonal): band gap 0.4 eV (298 K)."], "structure": {"cell": {"a": 5.405}, "sites": [["Co", "4a", 0.2526, 0.2526, 0.2526], ["P", "4a", 0.8645, 0.8645, 0.8645], ["S", "4a", 0.6348, 0.6348, 0.6348]], "relaxed_in": "r²SCAN", "starting_structure": "a calculated one from the Materials Project"}, "ground_state": {"method": "r²SCAN", "program": "dft", "energy_above_hull_meV_per_atom": 16, "band_gap_eV": 1.41, "magnetic_order": "none"}, "notes_on_the_results": {"notes": ["The gap with spin–orbit coupling is HSE06's, less the 0.01 eV that the coupling takes from the gap in r²SCAN on this structure.", "The remaining notes are on the crystal's structure and ground state.", "The crystal lies 16 meV per atom above another structure of this formula, one built by analogy with a form of FePS, in space group P2_1/c."]}, "run_times": {"this_property": ["HSE06 single point with band energies (12 atoms, 5×5×5 k-mesh, bands at 7 k-points): 25 s on 16 vCPUs (AMD EPYC).", "r²SCAN+SOC single point with band energies (12 atoms, 54 k-points, with a search for the band edges over many further k-points): 14 s on 16 vCPUs (AMD EPYC).", "Together these used 10 vCPU-minutes.", "Of these, the runs added for a study of the band edges with spin–orbit coupling (methods run: r²SCAN+SOC) used 3.7 vCPU-minutes.", "A calculation may also rest on runs that weren't added for it."]}}